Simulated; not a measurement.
{"formula": "Y2Fe4RhB4", "space_group": "Fmmm", "property": "magnetic ground state among collinear orders", "method": {"name": "r²SCAN", "program": "dft", "known_error": "On metals of V to Ni other than oxides and halides in our tests, it told rightly whether a magnet has a net moment or is an antiferromagnet in 82 of 96, made strong magnets' net moments 14% too large on average, and gave moments to 13 of 22 that have no magnetic order. Its competing phases and elements may have used any of our builds. Put on one zero, their energies agreed within 0.13 meV per atom in nine of ten, but about one magnetic run in fifty ended in another state."}, "notes": ["The moments are spins alone, and a site's is that within a sphere whose radius is about 0.4 of its atom's shortest bond.", "A label such as Fe1 counts that element's sites, in the structure's order.", "The polarisation is averaged over about 0.1 eV.", "Moments that are too large can reverse the polarisation's sign, as they do in iron.", "r²SCAN puts the magnetic metals Cr, Fe and Co too low in energy beside many of their compounds, so one that has been made can seem unstable, most of all where that element is among its competing phases.", "In our tests r²SCAN made most magnetic metals' net moments too large, a few by over half. A weak moment can be several times too large, and even a large one may not be real."], "caution": "Some of these results are doubtful; see the notes after them.", "values": {"magnetic_order": "ferrimagnetic", "kind_of_order_is_decided_in_this_method": true, "net_moment_μB_per_formula_unit": 0.2, "magnetisation_T": 0.018, "site_moments_μB": {"Y": [0.08, -0.08], "Fe1": [2.07, -2.16], "Fe2": 0.19, "Rh": [0.04, -0.1], "B": [0.03, -0.03]}, "spin_polarisation_at_fermi_level_percent": 6, "list_of_orders": [{"order": "the ground state's order (spins opposed in none of the Fe1–Fe1 pairs at 2.53 Å, none at 4.87 Å and all at 5.41 Å)", "energy_meV_per_magnetic_atom": -22}, {"order": "parallel spins", "energy_meV_per_magnetic_atom": 0}, {"order": "spins opposed in none of the Fe1–Fe1 pairs at 2.53 Å, all at 4.87 Å and none at 5.41 Å", "energy_meV_per_magnetic_atom": 6.5}, {"order": "spins opposed in none of the Fe1–Fe1 pairs at 2.53 Å, all at 4.87 Å and all at 5.41 Å", "energy_meV_per_magnetic_atom": 9.2}, {"order": "spins opposed in all of the Fe1–Fe1 pairs at 2.53 Å, none at 4.87 Å and all at 5.41 Å", "energy_meV_per_magnetic_atom": 101}]}, "structure": {"cell": {"a": 5.036, "b": 9.782, "c": 10.833}, "sites": [["Y", "8i", 0, 0, 0.3503], ["Fe", "8e", 0.25, 0.25, 0], ["Fe", "8f", 0.25, 0.25, 0.25], ["Rh", "4a", 0, 0, 0], ["B", "16m", 0, 0.1613, 0.1376]], "relaxed_in": "r²SCAN", "starting_structure": "a calculated one from the Open Quantum Materials Database"}, "ground_state": {"method": "r²SCAN", "program": "dft", "energy_above_hull_meV_per_atom": 72}, "notes_on_the_results": {"notes": ["By their coarse meshes of k-points, the list's energies can be several meV off.", "Spins are parallel out to 5.04 Å, and opposed in all of the Fe1–Fe1 pairs at 5.42 Å and in none at 5.50 Å. That leaves out the Fe atoms with smaller moments.", "This is the lowest state found from 20 collinear starts. The list's distances and energies, per magnetic atom, are from rougher runs with fewer k-points, on the structure relaxed from parallel spins. With the two compared states relaxed and with the full k-points, this state lies 26 meV per magnetic atom below the state whose large Fe spins are parallel. The list leaves out further states, from +24 up. The atoms that count as magnetic here are half of the Fe."]}}